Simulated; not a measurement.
{"formula": "C9H8BrNO2", "space_group": "P-1", "property": "spin–orbit splittings at the band edges", "method": {"name": "r²SCAN with spin–orbit coupling", "program": "dft", "known_error": "In our tests on 11 semiconductors with no atom heavier than tellurium, r²SCAN's split-off energies were typically 5% under the measured ones (in Carrier and Wei, arXiv:cond-mat/0403409), while its gaps are usually too narrow, and its spin splittings have had only one test against measurement (Sakano et al., arXiv:1205.3005)."}, "notes": ["The bands, and so the gap, were made self-consistent with spin–orbit coupling, with no atom moved.", "The crystal has an inversion, which with time reversal keeps every level twofold, so no band's spins are split.", "Coordinates of k are in the reciprocal axes of the conventional cell."], "caution": "The crystal's structure or ground state is in some doubt; see the notes after the results.", "values": {"r²SCAN_gap_without_the_coupling_eV": 1.99, "r²SCAN_gap_with_the_coupling_eV": 1.98, "valence_top_at": "Γ", "conduction_bottom_at": "zone-boundary point k = (0, 0, 0.5)", "valence_spin_splitting_meV": 0, "valence_spin_splitting_coefficient_α_eV_Å": 0, "conduction_spin_splitting_meV": 0, "conduction_spin_splitting_coefficient_α_eV_Å": 0}, "structure": {"cell": {"a": 6.844, "b": 6.886, "c": 9.593, "alpha": 102.87, "beta": 95.34, "gamma": 104.39}, "sites": [["C", "2i", 0.0033, 0.2759, 0.0615], ["C", "2i", 0.0317, 0.6863, 0.6839], ["C", "2i", 0.0944, 0.8651, 0.2844], ["C", "2i", 0.0889, 0.3236, 0.2083], ["C", "2i", 0.105, 0.2293, 0.8123], ["C", "2i", 0.1441, 0.2882, 0.9584], ["C", "2i", 0.211, 0.7762, 0.9731], ["C", "2i", 0.2428, 0.7404, 0.7221], ["C", "2i", 0.3325, 0.7842, 0.866], ["H", "2i", 0.0383, 0.3466, 0.428], ["H", "2i", 0.0754, 0.9376, 0.3931], ["H", "2i", 0.1771, 0.7501, 0.2924], ["H", "2i", 0.1898, 0.9837, 0.2426], ["H", "2i", 0.2539, 0.3703, 0.2383], ["H", "2i", 0.285, 0.803, 0.0828], ["H", "2i", 0.3037, 0.3554, 1.0058], ["H", "2i", 0.4969, 0.8223, 0.8941], ["O", "2i", 0.2546, 0.2346, 0.6069], ["O", "2i", 0.4575, 0.3327, 0.8114], ["N", "2i", 0.2842, 0.268, 0.7399], ["Br", "2i", 0.4124, 0.7486, 0.5779]], "relaxed_in": "r²SCAN+rVV10", "starting_structure": "a measured one from the Crystallography Open Database"}, "ground_state": {"method": "r²SCAN+rVV10", "program": "dft", "energy_above_hull_meV_per_atom": 425, "magnetic_order": "none"}, "notes_on_the_results": {"notes": ["Without the coupling, neither edge is a threefold level that lies clear of the other bands, so no split-off energy is given.", "The remaining notes are on the crystal's structure and ground state.", "Its volume ends 9% smaller and its cell's b ends 7% shorter than in the measured structure from which it began. The calculation leaves out thermal and zero-point expansion.", "In our tests on crystals of molecules, so narrow a gap in r²SCAN+rVV10 was typically 25 to 40% narrower than HSE06's, which may itself be too narrow."]}, "run_times": {"this_property": ["r²SCAN single point, 2 runs (42 atoms): 6 s (24 k-points) and 17 s (112 k-points) on 16 vCPUs.", "r²SCAN single point with band energies, 2 runs (42 atoms, 24 k-points): 13 s (bands at 45 k-points) and 18 s (bands at 90 k-points) on 16 vCPUs (AMD EPYC).", "r²SCAN+SOC single point with band energies (42 atoms, 24 k-points, with a search for the band edges over many further k-points): 19 s on 16 vCPUs (AMD EPYC).", "Together these used 19 vCPU-minutes."]}}